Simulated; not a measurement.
{"formula": "CaAs2O6", "space_group": "C2/c", "property": "electric field gradients and quadrupole couplings", "method": {"name": "r²SCAN", "program": "dft", "known_error": "In our tests on 74 crystals, 83 quadrupole couplings of various elements lay typically 10% from the measured ones, and within 25% four times in five, though small ones can be far off."}, "notes": ["The gradients are for atoms at rest. Vzz is the tensor's principal value of largest size. A coupling is the size of eQVzz/h, for the isotope's tabulated quadrupole moment Q (Stone, IAEA, INDC(NDS)-0833, 2021). A site's number counts its element's sites in the structure's order.", "The remaining notes are on the crystal's structure and ground state.", "The gap in r²SCAN is typically 20 to 30% too narrow, by our tests."], "caution": "Some of these results are doubtful; see the notes after them.", "structure": {"cell": {"a": 7.088, "b": 17.163, "c": 4.909, "beta": 133.75}, "sites": [["Ca", "4e", 0, 0.1519, 0.25], ["As", "4e", 0, 0.5347, 0.25], ["As", "4e", 0, 0.6932, 0.25], ["O", "8f", 0.1767, 0.2675, 0.1775], ["O", "8f", 0.2002, 0.3813, 0.8175], ["O", "8f", 0.1996, 0.4662, 0.2597]], "relaxed_in": "r²SCAN", "starting_structure": "a guess, made by putting other elements into another crystal's structure, and relaxing or resizing it with learned potentials"}, "values": {"sites": {"Ca": {"Vzz_1e21_V_per_m2": 1.76, "asymmetry": 0.82, "isotope": "43Ca", "quadrupole_coupling_size_MHz": 1.74, "highest_NQR_line_MHz": 0.345}, "As1": {"Vzz_1e21_V_per_m2": -3.09, "asymmetry": 0.2, "Vzz_axis": "at 63° to its shortest bond (to O)", "isotope": "75As", "quadrupole_coupling_size_MHz": 23.3, "highest_NQR_line_MHz": 11.7}, "As2": {"Vzz_1e21_V_per_m2": -15.5, "asymmetry": 0.79, "Vzz_axis": "at 24° to its shortest bond (to O)", "isotope": "75As", "quadrupole_coupling_size_MHz": 116, "highest_NQR_line_MHz": 64.0}, "O1": {"Vzz_1e21_V_per_m2": 14.3, "asymmetry": 0.16, "isotope": "17O", "quadrupole_coupling_size_MHz": 8.84, "highest_NQR_line_MHz": 2.64}, "O2": {"Vzz_1e21_V_per_m2": -11.7, "asymmetry": 0.76, "isotope": "17O", "quadrupole_coupling_size_MHz": 7.24, "highest_NQR_line_MHz": 1.99}, "O3": {"Vzz_1e21_V_per_m2": -12.8, "asymmetry": 0.73, "isotope": "17O", "quadrupole_coupling_size_MHz": 7.91, "highest_NQR_line_MHz": 2.19}}}, "ground_state": {"method": "r²SCAN", "program": "dft", "energy_above_hull_meV_per_atom": 80, "magnetic_order": "none"}, "notes_on_the_results": {"notes": ["By Löwdin's projections, As1's p orbital along the axis of Vzz holds 0.66 electrons, and the two across it 0.66 each on average; As2's p orbital along the axis of Vzz holds 0.67 electrons, and the two across it 0.66 each on average. These counts move charge from anions to cations, so they compare only between sites with like neighbours, and to about 0.03 electron. In our tests an imbalance of under 0.2 electron followed the gradient poorly.", "Where the asymmetry is near 1, Vzz's sign and axis say little.", "The remaining notes are on the crystal's structure and ground state.", "The crystal lies 80 meV per atom above another structure of this formula, one from the Materials Project in space group P-31m."]}, "run_times": {"this_property": ["r²SCAN single point with electric field gradients (18 atoms, 216 k-points): 7 s on 16 vCPUs (AMD EPYC).", "r²SCAN single point (18 atoms, 216 k-points): 16 s on 16 vCPUs (AMD EPYC).", "Together these used 6.1 vCPU-minutes."]}}